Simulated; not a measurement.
{"formula": "K6YbBr8", "space_group": "Fm-3m", "property": "effective masses", "method": {"name": "r²SCAN+rVV10 without spin–orbit coupling or phonons, as the bare bands' conductivity masses, averaged over each edge's carriers at 300 K", "program": "The DFT code and BoltzTraP2 26.3.1"}, "notes": ["The distance to the next band is the least at one k-point, among the states within 0.1 eV of the edge.", "Spin–orbit coupling on its heavy atoms can change the masses markedly.", "Spin–orbit coupling splits a degenerate valence top, and in our tests on nine cubic crystals made the holes' density-of-states mass 1.8 times lighter.", "Values are capped at 50 mₑ. A heavier mass is only rough, and the interpolation's noise can make it far too light.", "The remaining notes are on the crystal's structure and ground state.", "r²SCAN binds trivalent Yb too weakly, by about 0.6 eV for each Yb atom beyond its usual error, and divalent YbCl₂ by 0.4, in our tests against measurement.", "r²SCAN puts ytterbium's filled 4f states too high, so the real gap may be much wider than r²SCAN's.", "The ground state's two gaps alone don't show whether spin–orbit coupling has inverted the bands.", "With spin–orbit coupling a gap in r²SCAN+rVV10 is usually too narrow, unless the bands are inverted, so it needn't be nearer the real one than the gap without."], "caution": "Some of these results are doubtful; see the notes after them.", "values": {"electron_mass_mₑ": 0.4, "electron_density_of_states_mass_mₑ": 0.39, "effective_density_of_conduction_states_at_300_K_per_cm3": 6.1e+18, "conduction_bottom_at": "Γ", "distance_to_the_next_conduction_band_eV": 1.05, "hole_mass_mₑ": "over 50", "hole_density_of_states_mass_mₑ": "over 50", "valence_top_at": "Γ", "distance_to_the_next_valence_band_eV": 0.0}, "structure": {"cell": {"a": 12.995}, "sites": [["K", "24d", 0, 0.25, 0.25], ["Yb", "4a", 0, 0, 0], ["Br", "8c", 0.25, 0.25, 0.25], ["Br", "24e", 0.2238, 0, 0]], "relaxed_in": "r²SCAN+rVV10", "starting_structure": "a guess, made by putting other elements into another crystal's structure, and relaxing or resizing it with learned potentials"}, "ground_state": {"method": "r²SCAN+rVV10", "program": "dft", "energy_above_hull_meV_per_atom": 10, "magnetic_order": "none"}, "notes_on_the_results": {"notes": ["Holes, whose edge lies at Γ: 3700 mₑ in all directions. Their density-of-states mass, with all bands and valleys, is 70 mₑ. Three bands meet at the edge, to within 5 meV.", "The gap of these bands, 0.56 eV, is well under HSE06's, 2.78, so their edges may be other states than the real ones, or have other shapes.", "A check of the slopes at some points suggests that the interpolation makes the holes about 12% too heavy.", "r²SCAN+rVV10 puts ytterbium's filled 4f states too high, so the holes here may be theirs where a real crystal's aren't."], "on_the_method": {"known_error": "We have no test on bands as narrow as its holes', whose masses depend strongly on the functional, and whose real carriers often hop as small polarons."}}, "run_times": {"this_property": ["r²SCAN+rVV10 single point with band energies, 2 runs (15 atoms, 4×4×4 k-mesh): 17 s (bands at 10 k-points) and 21 s (bands at 2 k-points) on 4 vCPUs (Intel Xeon).", "r²SCAN+rVV10 single point with band energies, 4 runs (15 atoms, 4×4×4 k-mesh): from 9 s (bands at 34 k-points) to 24 s (bands at 320 k-points) on 16 vCPUs, summing to 65 s.", "BoltzTraP2, band interpolation and Boltzmann transport (15 atoms, 8 bands, 46 irreducible k-points): 5 s on 4 vCPUs (AMD EPYC).", "Together these used 20 vCPU-minutes."]}}